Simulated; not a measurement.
{"material": "LiCa2Si3", "space_group": "Pnnm (58)", "method": "Plane-wave PAW DFT in our DFT code, on a perfect, fully ordered crystal, which may really be disordered, or stable only at another pressure or temperature. The main method, r²SCAN, relaxed it at 0 K within its space group, and searched its primitive cell for a lower electronic or magnetic state. Its Fermi surface is in r²SCAN, PBEsol, LAK (the meta-GGA of Lebeda, Aschebrock and Kümmel) and HSE06, all from that structure and any moments, with no further search. Spin–orbit coupling is left out unless it's named. The interpolated bands were cut into sheets at a row of energies, for a thermal mean at 295 K, and Chambers's formula was summed over the electrons' semiclassical orbits on them, without magnetic breakdown. Except in any section on phonons, the scattering isn't calculated. Every state is assumed to have either the same mean free path λ or the same relaxation time, whose size then cancels from the weak-field Hall coefficient. The Hall tensors for assumed scattering in r²SCAN, PBEsol, LAK and HSE06, at 295 and 0 K, and any bands' parts of them, come instead from further runs, in which our own code summed the weak-field limit of Chambers's formula over the sheets' triangles, with no orbits. Those sheets were cut at the usual accuracy.", "definitions": "The Hall tensor R is that of E = (R B) × J, and is negative for electrons. Its mean is a third of its trace. The Hall density is 1/|eR|, from that mean, and counts the carriers only for a single round pocket. ρλ is the resistivity times an equal path, and its mean is that of the mean conductivity. The Hall mobility is the size of the mean R over the mean resistivity, so in an anisotropic metal it mixes directions. It's left out where the anisotropy is extreme, or puts it above the mobility for every choice of axes. The ballistic conductance is per area of the named plane. x lies along a, y in the plane of a and b, and z at right angles to both.", "tests": "Our tests, as shares of a Hall tensor's largest component (or of 0.5e-10 m³/C, if that is more), for assumed scattering: in the main method, finer meshes and sheets moved about 4,000 metals' tensors at 0 K by a median 0.3%, about one in 100 by over 10%, and the worst by 56%. Our own sum over the triangles stands in for the orbits where the usual sheets failed, where ρλ differs over tenfold between directions, or where the tensors at 0 and 295 K lie very far apart. In PBEsol, VASP with BoltzTraP2 repeated 131 cells of up to 8 atoms within a median 2.5% for equal paths and 5% for equal times, though a tenth were over about 20% off, and the worst 73%. The finer settings moved the mean transverse magnetoresistance at 100 T nm by a median 0.3% of itself and up to 20%, where it's over 0.001%. HSE06's k-mesh is twice as coarse as the others', and neither it nor the phonons' meshes were tested.", "lab_check": "Our Hall coefficients missed their lab check, which was fixed beforehand for equal paths. In 15 nonmagnetic compounds at room temperature, two of them silicides and none an aluminide, the main method's differed from the measured ones by a median 59%, with one sign wrong, and 5 of 14 elements' signs were wrong too. For equal times the compounds' differed by 57%, with no sign wrong. With the phonons' own scattering they differed by 39%, with no sign wrong, in the 14 that gave a value. Most of the measurements are of films or were read off figures, and three doubtful ones were left out. Other studies of three of our worst misses, which we looked for only afterwards, differ from those used by up to tenfold and lie nearer to ours, so these figures may overstate our errors up to twofold.", "doubts": ["Some of these results are doubtful; see the notes after them."], "with_the_phonons'_scattering": "Its phonons weren't calculated, so its stability is unchecked too.", "Hall_coefficient_at_295_K_for_assumed_scattering_1e-10_m3_C": {"r²SCAN": {"equal_mean_free_paths": {"field along a": 0.856, "field along b": 13.1, "field along c": 16.5, "mean": 10.2}, "equal_relaxation_times": {"field along a": 5.66, "field along b": 11.7, "field along c": 14.5, "mean": 10.6}}, "PBEsol": {"equal_mean_free_paths": {"field along a": 0.398, "field along b": 12.7, "field along c": 12.2, "mean": 8.43}, "equal_relaxation_times": {"field along a": 6.18, "field along b": 12.4, "field along c": 10.9, "mean": 9.82}}, "LAK": {"equal_mean_free_paths": {"field along a": 1.41, "field along b": 13.4, "field along c": 22.5, "mean": 12.4}, "equal_relaxation_times": {"field along a": 5.83, "field along b": 11.2, "field along c": 17.9, "mean": 11.6}}, "HSE06": {"equal_mean_free_paths": {"field along a": 0.992, "field along b": 13.3, "field along c": 16.4, "mean": 10.2}, "equal_relaxation_times": {"field along a": 5.39, "field along b": 11.6, "field along c": 14.6, "mean": 10.5}}}, "its_mean_for_equal_paths": {"sign": "All 4 methods with a value have it positive, though they share that assumption.", "range_across_methods_1e-10_m3_C": 3.97, "as_percent_of_their_mean_size": 39.0}, "from_that_mean": {"r²SCAN": {"sign": "as of holes", "Hall_density_1e22_per_cm3": 0.614, "Hall_density_per_atom": 0.132}, "PBEsol": {"sign": "as of holes", "Hall_density_1e22_per_cm3": 0.74, "Hall_density_per_atom": 0.159}, "LAK": {"sign": "as of holes", "Hall_density_1e22_per_cm3": 0.502, "Hall_density_per_atom": 0.108}, "HSE06": {"sign": "as of holes", "Hall_density_1e22_per_cm3": 0.61, "Hall_density_per_atom": 0.131}}, "by_band_in_r²SCAN_for_equal_paths": {"about": "The bands near the Fermi level, upwards in energy, but for those with next to no part. Two that a screw axis sticks together on a face of the zone count as one.", "bands": [{"percent_of_the_conductivity": 19.5, "part_of_the_mean_Hall_coefficient_1e-10_m3_C": 15.8}, {"percent_of_the_conductivity": 41.0, "part_of_the_mean_Hall_coefficient_1e-10_m3_C": -8.36}, {"percent_of_the_conductivity": 39.5, "part_of_the_mean_Hall_coefficient_1e-10_m3_C": 2.72}]}, "magnetoresistance": {"about": "The rise of the resistivity in a field, in % and to no finer than 0.001, for equal paths. It depends only on the field times the path. A mean is over fields and currents along x, y and z. These values have no lab check.", "transverse_mean": {"r²SCAN": {"100 T nm": 1.2, "1000 T nm": 66.0}, "PBEsol": {"100 T nm": 1.2, "1000 T nm": 63.0}, "LAK": {"100 T nm": 1.3, "1000 T nm": 69.0}, "HSE06": {"100 T nm": 1.2, "1000 T nm": 65.0}}, "longitudinal_mean": {"r²SCAN": {"100 T nm": 0.6, "1000 T nm": 17.0}, "PBEsol": {"100 T nm": 0.58, "1000 T nm": 17.0}, "LAK": {"100 T nm": 0.65, "1000 T nm": 17.0}, "HSE06": {"100 T nm": 0.58, "1000 T nm": 16.0}}, "in_r²SCAN_at_100_T_nm": {"field along x": {"current along x": 0.13, "current along y": 2.5, "current along z": 0.006}, "field along y": {"current along x": 3.4, "current along y": 1.7, "current along z": 0.11}, "field along z": {"current along x": 0.38, "current along y": 1.0, "current along z": 0.01}}}, "Fermi_surface": {"r²SCAN": {"rho_lambda_1e-16_ohm_m2": {"along a": 68.7, "along b": 699.0, "along c": 18.6, "mean": 42.9}, "mean_speed_1e5_m_s": 5.64, "ballistic_conductance_1e15_S_m2": {"(001)": 0.298, "(100)": 0.133, "(010)": 0.0395, "(110)": 0.1, "(101)": 0.279, "(011)": 0.278, "(111)": 0.263}}, "PBEsol": {"rho_lambda_1e-16_ohm_m2": {"along a": 67.6, "along b": 562.0, "along c": 18.2, "mean": 42.0}, "mean_speed_1e5_m_s": 5.13, "ballistic_conductance_1e15_S_m2": {"(001)": 0.304, "(100)": 0.136, "(010)": 0.0447, "(110)": 0.103, "(101)": 0.285, "(011)": 0.283, "(111)": 0.268}}, "LAK": {"rho_lambda_1e-16_ohm_m2": {"along a": 69.8, "along b": 798.0, "along c": 18.8, "mean": 43.6}, "mean_speed_1e5_m_s": 5.88, "ballistic_conductance_1e15_S_m2": {"(001)": 0.294, "(100)": 0.13, "(010)": 0.0364, "(110)": 0.0979, "(101)": 0.275, "(011)": 0.274, "(111)": 0.259}}, "HSE06": {"rho_lambda_1e-16_ohm_m2": {"along a": 70.1, "along b": 738.0, "along c": 18.4, "mean": 42.9}, "mean_speed_1e5_m_s": 6.61, "ballistic_conductance_1e15_S_m2": {"(001)": 0.299, "(100)": 0.131, "(010)": 0.0384, "(110)": 0.0985, "(101)": 0.281, "(011)": 0.279, "(111)": 0.264}}}, "at_0_K": {"Hall_coefficient_1e-10_m3_C": {"r²SCAN": {"equal_mean_free_paths": {"field along a": 0.75, "field along b": 13.1, "field along c": 15.0, "mean": 9.62}, "equal_relaxation_times": {"field along a": 5.66, "field along b": 11.8, "field along c": 13.8, "mean": 10.4}}, "PBEsol": {"equal_mean_free_paths": {"field along a": 0.416, "field along b": 12.7, "field along c": 11.2, "mean": 8.1}, "equal_relaxation_times": {"field along a": 6.06, "field along b": 12.4, "field along c": 10.4, "mean": 9.63}}, "LAK": {"equal_mean_free_paths": {"field along a": 1.13, "field along b": 13.4, "field along c": 19.6, "mean": 11.4}, "equal_relaxation_times": {"field along a": 5.94, "field along b": 11.3, "field along c": 16.9, "mean": 11.4}}, "HSE06": {"equal_mean_free_paths": {"field along a": 0.916, "field along b": 13.3, "field along c": 15.5, "mean": 9.87}, "equal_relaxation_times": {"field along a": 5.38, "field along b": 11.7, "field along c": 14.1, "mean": 10.4}}}, "largest_change_of_a_component_with_finer_meshes_and_sheets_in_r²SCAN": {"equal_mean_free_paths": {"1e-10_m3_C": 0.041, "percent_of_the_largest_component": 0.3}, "equal_relaxation_times": {"1e-10_m3_C": 0.02, "percent_of_the_largest_component": 0.1}}}, "copper_calculated_likewise": {"Hall_coefficient_at_295_K_1e-10_m3_C": {"with_the_phonons'_scattering": {"r²SCAN": -0.399, "PBEsol": -0.389, "RPBE": -0.477}, "equal_mean_free_paths": {"r²SCAN": -0.357, "PBEsol": -0.358, "LAK": -0.35, "HSE06": -0.375}, "equal_relaxation_times": {"r²SCAN": -0.452, "PBEsol": -0.453, "LAK": -0.444, "HSE06": -0.472}}, "transverse_magnetoresistance_at_100_T_nm_percent": {"r²SCAN": 0.027, "PBEsol": 0.027, "LAK": 0.027, "HSE06": 0.028}}, "structure_in_r²SCAN": {"conventional_cell": {"lengths_A": [10.4995, 11.2288, 4.3757], "angles_deg": [90.0, 90.0, 90.0]}, "primitive_vectors_A": [[10.4995, 0.0, 0.0], [0.0, 11.2288, 0.0], [0.0, 0.0, 4.3757]], "fractional_sites": [["Li", 0.1397, 0.2186, 0.0], ["Li", 0.8603, 0.7814, 0.0], ["Li", 0.3603, 0.7186, 0.5], ["Li", 0.6397, 0.2814, 0.5], ["Ca", 0.178, 0.9263, 0.0], ["Ca", 0.822, 0.0737, 0.0], ["Ca", 0.322, 0.4263, 0.5], ["Ca", 0.678, 0.5737, 0.5], ["Ca", 0.4495, 0.1508, 0.0], ["Ca", 0.5505, 0.8492, 0.0], ["Ca", 0.0505, 0.6508, 0.5], ["Ca", 0.9495, 0.3492, 0.5], ["Si", 0.1081, 0.4608, 0.0], ["Si", 0.8919, 0.5392, 0.0], ["Si", 0.3919, 0.9608, 0.5], ["Si", 0.6081, 0.0392, 0.5], ["Si", 0.2446, 0.6328, 0.0], ["Si", 0.7554, 0.3672, 0.0], ["Si", 0.2554, 0.1328, 0.5], ["Si", 0.7446, 0.8672, 0.5], ["Si", 0.4651, 0.5985, 0.0], ["Si", 0.5349, 0.4015, 0.0], ["Si", 0.0349, 0.0985, 0.5], ["Si", 0.9651, 0.9015, 0.5]]}, "notes_on_the_results": {"doubts": ["In HSE06 the program warned of a possible lower state, with a gap or unpaired spins, though true metals can get that warning too. None was searched for.", "In r²SCAN its ρλ differs 38-fold between directions, so a polycrystal's Hall coefficient can lie far from this mean.", "In r²SCAN, PBEsol, LAK and HSE06 it conducts so poorly in some direction that the Hall components with the current or the Hall voltage along it, and so their mean, may be numerically unsure."]}, "run_times": ["r²SCAN relaxation of the crystal, with a search for lower electronic states, in our DFT code (24 atoms): 147 s on 32 vCPUs (AMD EPYC).", "r²SCAN Fermi sheets at 295 K, with their orbits in a magnetic field, in our DFT code (24 atoms): 363 s on 16 vCPUs (Intel Xeon).", "r²SCAN Fermi sheets at 0 K, with their orbits in a magnetic field, in our DFT code, 2 runs (24 atoms): 65 to 218 s each on 16 vCPUs (Intel Xeon).", "PBEsol Fermi sheets at 295 K, with their orbits in a magnetic field, in our DFT code (24 atoms): 63 s on 16 vCPUs (AMD EPYC).", "PBEsol Fermi sheets at 0 K, with their orbits in a magnetic field, in our DFT code (24 atoms): 51 s on 16 vCPUs (Intel Xeon).", "LAK Fermi sheets at 295 K, with their orbits in a magnetic field, in our DFT code (24 atoms): 245 s on 16 vCPUs (Intel Xeon).", "LAK Fermi sheets at 0 K, with their orbits in a magnetic field, in our DFT code (24 atoms): 90 s on 16 vCPUs (Intel Xeon).", "HSE06 Fermi sheets at 295 K, with their orbits in a magnetic field, in our DFT code (24 atoms): 136 s on 16 vCPUs (AMD EPYC).", "HSE06 Fermi sheets at 0 K, with their orbits in a magnetic field, in our DFT code (24 atoms): 89 s on 16 vCPUs (AMD EPYC).", "r²SCAN Fermi sheets at 295 K, for the sum over their triangles, in our DFT code (24 atoms): 92 s on 16 vCPUs (AMD EPYC).", "PBEsol Fermi sheets at 295 K, for the sum over their triangles, in our DFT code (24 atoms): 147 s on 16 vCPUs (Intel Xeon).", "LAK Fermi sheets at 295 K, for the sum over their triangles, in our DFT code (24 atoms): 596 s on 16 vCPUs (Intel Xeon).", "HSE06 Fermi sheets at 295 K, for the sum over their triangles, in our DFT code (24 atoms): 412 s on 16 vCPUs (Intel Xeon).", "r²SCAN Fermi sheets at 0 K, for the sum over their triangles, in our DFT code (24 atoms): 62 s on 16 vCPUs (AMD EPYC)."]}